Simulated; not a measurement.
{"formula": "V9O21(PO4)", "space_group": "I-4", "property": "orbital make-up of the electronic states", "method": {"name": "r²SCAN, with Löwdin's projections of the states", "program": "our DFT code", "known_error": "In our tests on 61 crystals, our DFT code and VASP agreed within 0.05 eV on a centre and 1 point on a share nine times in ten, but another choice of orbitals often changes a share by 10 to 60% of itself, and typically moves a centre by 0.1 eV, or by 0.3 for an early metal's d and 0.7 for a metal's p."}, "notes": ["Our DFT code projects the states on free atoms' orbitals, made orthogonal by Löwdin's method, and our own script averages over energy, so counts and shares are approximate.", "A shell's centre is the mean energy of the middle 80% of its filled states, over all its element's atoms, and its marks are the means around their 10% and 90% points. Its count includes its share of the bonds, so a formally empty shell has one too.", "What a shell has below the lowest energy that is counted, as in the 2s bands of N, O and F, is left out, so its count can be short.", "Energies are from the valence-band top, and states are counted down to −12 eV. A shell may have gaps between its marks, so its centre is a mean and needn't be a level. Weight in a distant band can pull a mark far out, and the centre too.", "The shares of the highest filled and the lowest empty state are means over any states that are degenerate with them. Those within 0.3 eV can differ, since a flatter band nearby can outweigh that state.", "The rest of the states lies in shells that aren't named, such as most elements' outer s, or in no orbital, as between the atoms. Most metals' empty p shells aren't projected on, so their neighbours' counts and shares take in part of that weight."], "structure": {"cell": {"a": 14.941, "c": 3.56}, "sites": [["V", "2a", 0, 0, 0], ["V", "8g", 0.1138, 0.2119, 0.9853], ["V", "8g", 0.1138, 0.6663, 0.9817], ["P", "2c", 0, 0.5, 0.25], ["O", "2b", 0, 0, 0.5], ["O", "8g", 0.0192, 0.7156, 0.9837], ["O", "8g", 0.0476, 0.427, 0.478], ["O", "8g", 0.0536, 0.1149, 0.993], ["O", "8g", 0.1071, 0.2473, 0.4876], ["O", "8g", 0.1474, 0.6567, 0.5102], ["O", "8g", 0.1766, 0.782, 0.0184]], "relaxed_in": "r²SCAN", "starting_structure": "a calculated one from the Materials Project"}, "values": {"filled_shells": {"V 3d": {"electrons_per_atom": 2.9, "centre_eV": -3.76, "lower_mark_eV": -5.4, "upper_mark_eV": -1.7}, "P 3p": {"electrons_per_atom": 1.0, "centre_eV": -5.74, "lower_mark_eV": -6.5, "upper_mark_eV": -2.5}, "O 2p": {"electrons_per_atom": 4.7, "centre_eV": -2.81, "lower_mark_eV": -5.2, "upper_mark_eV": -0.6}}, "shares_within_0.3_eV_of_the_valence_band_top_percent": {"O 2p": 96, "V 3d": 3, "the rest": 1}, "shares_within_0.3_eV_of_the_conduction_band_bottom_percent": {"V 3d": 86, "O 2p": 13, "the rest": 1}, "shares_of_the_highest_filled_state_percent": {"O 2p": 98, "V 3d": 1, "the rest": 1}, "shares_of_the_lowest_empty_state_percent": {"V 3d": 89, "O 2p": 11, "the rest": 1}}, "ground_state": {"method": "r²SCAN", "program": "our DFT code", "energy_above_hull_meV_per_atom": 57, "magnetic_order": "none"}, "notes_on_the_results": {"notes": ["The remaining notes are on the crystal's structure and ground state.", "At its size, the gap in r²SCAN is typically 20 to 40% too narrow, by our tests, and can be under half the real one."]}, "run_times": {"this_property": ["Our DFT code, r²SCAN single point with density of states (35 atoms, 7×7×7 k-mesh, 16×16×16 k-mesh for the density of states): 22 min on 16 vCPUs (AMD EPYC)."]}}